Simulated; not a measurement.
{"formula": "Sm2ReC2", "space_group": "Pnma", "property": "plasma frequency and Fermi velocity", "method": {"name": "r²SCAN", "program": "Our DFT code and BoltzTraP2 26.3.1", "known_error": "In our tests on 28 metals, its plasma frequencies missed the measured ones by 13% in the median and were mostly too high, most of all in the magnets Fe and FeSn, at 1.7 and 2.6 times the measured."}, "notes": ["BoltzTraP2 interpolated the bands from 1820 irreducible k-points. The sums over the Fermi surface are at 300 K, without spin–orbit coupling. The plasma frequency is Drude's, unscreened. All electrons are taken to have one mean free path λ, which isn't calculated. Correlations that make electrons heavier are left out.", "The remaining notes are on the crystal's structure and ground state.", "Sm is calculated as trivalent, with its 4f electrons held in the core, so their moment and levels are left out. Its PAW file is pslibrary's, regenerated with an added f projector that was set by agreement with VASP.", "The ground state's values with spin–orbit coupling are our DFT code's without it, plus the changes that VASP finds in r²SCAN, since our DFT code can't add it with our PAW files that hold 4f electrons in the core."], "structure": {"cell": {"a": 6.644, "b": 5.262, "c": 10.067}, "sites": [["Sm", "4c", 0.0283, 0.25, 0.2138], ["Sm", "4c", 0.1855, 0.25, 0.5526], ["Re", "4c", 0.2276, 0.25, 0.8599], ["C", "4c", 0.3147, 0.25, 0.04], ["C", "4c", 0.4621, 0.25, 0.7414]], "relaxed_in": "r²SCAN", "starting_structure": "a calculated one from the Materials Project"}, "values": {"plasma_frequency_eV": 2.34, "rms_fermi_velocity_1e5_m_per_s": 3.16, "resistivity_times_mean_free_path_1e-16_ohm_m2": 31.3, "lowest_plasma_frequency_eV": 2.03, "highest_plasma_frequency_eV": 2.65, "resistivity_times_mean_free_path_along_best_axis_1e-16_ohm_m2": 25.8, "resistivity_times_mean_free_path_along_worst_axis_1e-16_ohm_m2": 37.6}, "ground_state": {"method": "r²SCAN", "program": "our DFT code", "energy_above_hull_meV_per_atom": 0, "magnetic_order_without_4f_moments": "none"}, "notes_on_the_results": {"notes": ["The plasma frequency is 2.65 eV along a, 2.29 along b and 2.03 along c, with a root mean square of 2.34. On their own k-mesh, these sums have 0.37 states per eV and atom at the Fermi level.", "The resistivity times λ is 25.8 × 10⁻¹⁶ Ω m² along a, 32.9 along b and 37.6 along c, with a harmonic mean of 31.3."]}, "run_times": {"this_property": ["Our DFT code, r²SCAN single point with band energies, 10 runs (20 atoms, 120 k-points): from 16 s (bands at 52 k-points) to 73 s (bands at 910 k-points) on 16 vCPUs (AMD EPYC), summing to 6.6 min.", "BoltzTraP2, band interpolation and Boltzmann transport, 5 runs (20 atoms, 7 bands): from 3 s (52 irreducible k-points) to 23 s (1,820 irreducible k-points) on 4 vCPUs (AMD EPYC), summing to 37 s.", "Together these used 1.8 vCPU-hours."]}}